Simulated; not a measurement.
{"formula": "PbO", "space_group": "Aem2", "property": "Bader charges", "method": {"name": "r²SCAN+rVV10, with Bader's analysis of the density", "program": "our DFT code", "known_error": "In our tests on over 100 crystals, our DFT code's and VASP's mean charges of an element differed by 0.01 e in the median, and by about 0.3 e at most, in perchlorates, where our DFT code's match a calculation with all the electrons."}, "notes": ["A Bader charge is not an oxidation state: in a salt it's usually smaller, and in an alloy it also counts how the atoms share the space.", "Our own script averages the atoms' charges, and gives any maximum of the density on a bond between two like atoms of a non-metal or metalloid to those atoms.", "The values leave out spin–orbit coupling.", "The remaining notes are on the crystal's structure and ground state.", "The gap in r²SCAN+rVV10 is typically 20 to 30% too narrow, by our tests.", "With spin–orbit coupling a gap in r²SCAN+rVV10 is usually too narrow, so it needn't be nearer the real one than the gap without."], "caution": "The crystal's structure or ground state is in some doubt; see the notes after the results.", "structure": {"cell": {"a": 6.057, "b": 4.871, "c": 5.07}, "sites": [["Pb", "4c", 0.229, 0.25, 0], ["O", "4c", 0.1344, 0.25, 0.4441]], "relaxed_in": "r²SCAN+rVV10", "starting_structure": "a calculated one from the Open Quantum Materials Database"}, "values": {"mean_charges_e": {"Pb": 1.24, "O": -1.24}, "mean_basin_volumes_Å3": {"Pb": 24.0, "O": 13.4}}, "ground_state": {"method": "r²SCAN+rVV10", "program": "our DFT code", "energy_above_hull_meV_per_atom": 36, "magnetic_order": "none"}, "notes_on_the_results": {"notes": ["The remaining notes are on the crystal's structure and ground state.", "The crystal's relaxation began in space group C2 with 4 atoms in the primitive cell, and ended within 0.03 Å of the higher symmetry of space group Aem2.", "The crystal lies 36 meV per atom above another structure of this formula, a measured one (COD 9012701) in space group P4/nmm."]}, "run_times": {"this_property": ["Our DFT code, r²SCAN+rVV10 single point with Bader charges (4 atoms, 486 k-points): 15 s on 4 vCPUs (AMD EPYC)."]}}